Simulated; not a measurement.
{"formula": "In15GaSn4", "space_group": "P4/mmm", "property": "Bader charges", "method": {"name": "r²SCAN, with Bader's analysis of the density", "program": "our DFT code", "known_error": "In our tests on over 100 crystals, our DFT code's and VASP's mean charges of an element differed by 0.01 e in the median, and by about 0.3 e at most, in perchlorates, where our DFT code's match a calculation with all the electrons."}, "notes": ["Sites are numbered by element in the order of the structure's list, and are given only where an element's atoms differ by 0.05 e or more.", "A Bader charge is not an oxidation state: in a salt it's usually smaller, and in an alloy it also counts how the atoms share the space.", "Our own script averages the atoms' charges, and gives any maximum of the density on a bond between two like atoms of a non-metal or metalloid to those atoms.", "Electrons between the atoms, as in an electride, count as an atom's unless the density has a maximum there.", "The values leave out spin–orbit coupling.", "The remaining notes are on the crystal's structure and ground state.", "r²SCAN puts grey tin, the reference for Sn, about 0.1 eV per atom too far below white tin, the metal (against the real difference in Mehl et al., arXiv:2010.07168). So a metal's formation energy can be about 0.1 eV too high for each Sn atom, as our fit to measured intermetallics also finds, with a wide scatter. That changes its energy above the hull only where elemental Sn is a competing phase."], "values": {"mean_charges_e": {"In": 0.05, "Ga": -0.11, "Sn": -0.16}, "charges_of_unlike_sites_e": {"In1": 0.01, "In2": 0.06, "In3": 0.04, "In4": 0.04, "In5": 0.06, "In6": 0.06}, "mean_basin_volumes_Å3": {"In": 25.6, "Ga": 22.7, "Sn": 28.7}}, "structure": {"cell": {"a": 4.845, "c": 22.238}, "sites": [["In", "1a", 0, 0, 0], ["In", "2e", 0, 0.5, 0.5], ["In", "2g", 0, 0, 0.1969], ["In", "2g", 0, 0, 0.3988], ["In", "4i", 0, 0.5, 0.0939], ["In", "4i", 0, 0.5, 0.297], ["Ga", "1c", 0.5, 0.5, 0], ["Sn", "2h", 0.5, 0.5, 0.1936], ["Sn", "2h", 0.5, 0.5, 0.3981]], "relaxed_in": "r²SCAN", "starting_structure": "a calculated one from the Alexandria database"}, "ground_state": {"method": "r²SCAN", "program": "our DFT code", "energy_above_hull_meV_per_atom": 74, "magnetic_order": "none"}, "run_times": {"this_property": ["Our DFT code, r²SCAN single point with Bader charges (20 atoms, 392 k-points): 35 s on 16 vCPUs (AMD EPYC)."]}}